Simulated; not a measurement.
{"property": "binding energies and charge levels of a defect pair", "host": "diamond", "formula": "C", "space_group": "Fd-3m", "defect": "O on a site of C next to Sn on a site of C", "symbol": "O_C–Sn_C", "method": "The defects' values and the gaps are calculated by DFT, and not measured. The main ones are the hybrid HSE06's, with r²SCAN's beside them where those were obtained. The program is the DFT code, a plane-wave PAW code, at 420 eV, with one mean-value k-point in each supercell. In every functional the cell is held at r²SCAN's lattice, and the host's sites and the distances between them are r²SCAN's. At each charge r²SCAN relaxed many starts in the small cell (sites, bonds made or broken, spins and random moves), and the best of those in the main cell. HSE06 then relaxed the best few at the charges that might be stable, with further starts where a carrier might settle on one atom. In the main cell the lowest states' energies add r²SCAN's change from that k-point to a 2×2×2 mesh. Charged cells have Kumagai and Oba's correction (Phys. Rev. B 89, 195205), by our own code, with the static permittivity. Band edges are the perfect crystal's in the same functional, a hybrid's from a coarse mesh plus r²SCAN's change to a fine one, and they aren't shifted to the measured gap. As a check of the size, r²SCAN's lowest structures were relaxed again in the large cell. There is no spin–orbit coupling, dispersion term or vibrational energy. Each run's spin is collinear and fixed. Open shells with no net spin were tried only on dangling bonds in a covalent crystal, or where some moments had turned over by themselves. Holes on separate anions were mostly tried only with parallel spins, so their net spin is undecided.", "known_error": "Against 60 measured levels of pairs, most of them in Si and none a deep one in an oxide, this method's HSE06 missed by 0.09 eV on average and by at most 0.42, so close levels or spins may be in the wrong order, and 14 of the 60 came out metastable or at or beyond a band's edge. Against 18 measured binding energies HSE06 missed by 0.21 eV on average and by at most 0.74, nearly always binding too strongly. Other functionals' values weren't checked against measurements. Levels in wide-gap oxides and nitrides are probably less sure, since they move with the share of exact exchange. The large cell moved about 95% of r²SCAN's levels and bindings by 0.09 eV or less, though it tends to move a layered host's further. Searching 61 defects again, with three times the random moves, found a lower state in HSE06 for 5 of them, by 0.2 to 0.5 eV, and at 7 of 183 stable charges.", "definitions": "The two parts are nearest neighbours of their kinds of site, and an interstitial lies beside its partner or on an atom beside it. A binding energy is the separate parts' energy less the pair's, so it's positive where they attract. At a fixed charge the parts share it in the cheapest way that their counted states allow, which may leave a hole (h⁺) or an electron (e⁻) to the crystal. At a given Fermi level each has its own stable charge, and electrons come and go at that level. A neutral defect is the lowest of its neutral state and its charged ones with their carriers given to the crystal, at the band's edge or self-trapped. Each charge has the lowest sites, shape and spin that were found for it, so a level may join states on unlike sites. Levels are thermodynamic. Stable charges, structures and unlabelled values are HSE06's. A level at or just beyond an edge is of a localised state, and may lie inside the real gap, above all where HSE06's is too narrow. Another functional's values are for the same charges, from its own valence band, and may lie outside its own gap. They're left out where no such state was obtained in it, or its lowest isn't counted. A state isn't counted if a carrier has over 30% of its weight spread on the far half of the atoms, so shallow, hydrogen-like levels are missing, and such a donor or acceptor shows as charged across the gap. Nor is one in which the host breaks down at an extreme charge, by joining its anions with more holes than the parts bring or by further atoms leaving their sites, though most that have a milder charge's shape do count, as do most pairs with v_O at +2. Such states weren't searched in full. A state's energy is its cell's less the perfect cell's, with its electrons exchanged at the valence band's top and no reservoir for its atoms. Its nearest atoms are in Å from its middle. An atom's moment is the spin in its share of the cell, which can be a neighbour's dangling bond's. A small v is a vacancy.", "notes_with_values_in_HSE06_unless_they_name_another_method": ["Some of these results are doubtful; see the notes after them."], "band_gap_eV": {"HSE06": 5.3, "r2SCAN": 4.36}, "binding_energies": {"at_fixed_charge": [{"reaction": "O_C(+2) + Sn_C(0) → O_C–Sn_C(+2)", "binding_eV": {"HSE06": 2.78, "r2SCAN": 2.72, "r2SCAN_in_the_large_cell": 2.73}}, {"reaction": "O_C(+1) + Sn_C(0) → O_C–Sn_C(+1)", "binding_eV": {"HSE06": 3.07, "r2SCAN": 3.07, "r2SCAN_in_the_large_cell": 3.08}}, {"reaction": "O_C(0) + Sn_C(0) → O_C–Sn_C(0)", "binding_eV": {"HSE06": 3.57, "r2SCAN": 3.45, "r2SCAN_in_the_large_cell": 3.48}}, {"reaction": "O_C(-1) + Sn_C(0) → O_C–Sn_C(-1)", "binding_eV": {"HSE06": 4.23, "r2SCAN": 4.24, "r2SCAN_in_the_large_cell": 4.24}}, {"reaction": "O_C(-2) + Sn_C(0) → O_C–Sn_C(-2)", "binding_eV": {"HSE06": 5.06, "r2SCAN": 5.03, "r2SCAN_in_the_large_cell": 4.99}}], "by_fermi_level_in_HSE06": [{"fermi_level": "the valence band's top", "reaction": "O_C(+2) + Sn_C(0) → O_C–Sn_C(+2)", "binding_eV": {"HSE06": 2.78}}, {"fermi_level": "mid-gap", "reaction": "O_C(0) + Sn_C(0) → O_C–Sn_C(0)", "binding_eV": {"HSE06": 3.57}}, {"fermi_level": "the conduction band's bottom", "reaction": "O_C(-2) + Sn_C(0) → O_C–Sn_C(-2)", "binding_eV": {"HSE06": 5.06}}], "between_neutral_defects_in_HSE06": {"binding_eV": {"HSE06": 3.57}, "with_their_carriers_in_the_crystal": []}, "further_apart_in_r2SCAN": {"charge": 2, "about": "Some pairings beyond nearest neighbours, on the nearest pair's kinds of site, each relaxed once at its spin, with no search. A negative energy means that it's bound more strongly.", "pairings": [{"sites_apart_Å": 2.52, "energy_above_the_nearest_pair_eV": {"r2SCAN": 2.46}}, {"sites_apart_Å": 2.95, "energy_above_the_nearest_pair_eV": {"r2SCAN": 2.21}}, {"sites_apart_Å": 3.56, "energy_above_the_nearest_pair_eV": {"r2SCAN": 2.83}}]}}, "stable_charges_in_HSE06": [2, 1, 0, -1, -2], "charge_transition_levels": [{"transition": "(+2/+1)", "above_valence_band_eV": {"HSE06": 0.04, "r2SCAN": -0.43, "r2SCAN_in_the_large_cell": -0.46}, "below_conduction_band_in_HSE06_eV": 5.26}, {"transition": "(+1/0)", "above_valence_band_eV": {"HSE06": 1.57, "r2SCAN": 1.13, "r2SCAN_in_the_large_cell": 1.11}, "below_conduction_band_in_HSE06_eV": 3.73}, {"transition": "(0/-1)", "above_valence_band_eV": {"HSE06": 3.45, "r2SCAN": 2.74, "r2SCAN_in_the_large_cell": 2.74}, "below_conduction_band_in_HSE06_eV": 1.85}, {"transition": "(-1/-2)", "above_valence_band_eV": {"HSE06": 4.35, "r2SCAN": 3.83, "r2SCAN_in_the_large_cell": 3.81}, "below_conduction_band_in_HSE06_eV": 0.95}], "parts_alone": {"O_C": {"stable_charges_in_HSE06": [2, 1, 0, -1, -2], "charge_transition_levels": [{"transition": "(+2/+1)", "above_valence_band_eV": {"HSE06": 0.33, "r2SCAN": -0.09, "r2SCAN_in_the_large_cell": -0.11}, "below_conduction_band_in_HSE06_eV": 4.97}, {"transition": "(+1/0)", "above_valence_band_eV": {"HSE06": 2.07, "r2SCAN": 1.52, "r2SCAN_in_the_large_cell": 1.51}, "below_conduction_band_in_HSE06_eV": 3.23}, {"transition": "(0/-1)", "above_valence_band_eV": {"HSE06": 4.11, "r2SCAN": 3.53, "r2SCAN_in_the_large_cell": 3.51}, "below_conduction_band_in_HSE06_eV": 1.19}, {"transition": "(-1/-2)", "above_valence_band_eV": {"HSE06": 5.18, "r2SCAN": 4.61, "r2SCAN_in_the_large_cell": 4.56}, "below_conduction_band_in_HSE06_eV": 0.12}]}, "Sn_C": {"stable_charges_in_HSE06": [0], "charge_transition_levels": []}}, "states": [{"method": "HSE06, with r²SCAN's change to the finer mesh in its energy", "charge": 2, "stable_for_fermi_levels_eV": [0.0, 0.04], "net_spin_μB": 0, "structure": "One O lies 0.36 Å from a 4-fold site of C, with 3 C at 1.60 to 1.61 Å and 1 Sn at 1.93 Å. One Sn lies on a 4-fold site of C, with 6 C at 1.87 to 2.56 Å and 1 O at 1.93 Å. Those two atoms are 1.93 Å apart.", "energy_eV": {"HSE06": -6077.506}, "of_which_Kumagai_Oba_correction_eV": 1.678, "nearest_atoms": ["O 0.56 -0.56 0.56", "Sn -0.56 0.56 -0.56", "C 1.34 -1.34 -0.60", "C 1.34 0.60 1.35", "C -0.60 -1.35 1.35", "C -1.62 -0.57 -1.61", "C 0.57 1.61 -1.61", "C -1.62 1.62 0.58"]}, {"method": "HSE06, with r²SCAN's change to the finer mesh in its energy", "charge": 1, "stable_for_fermi_levels_eV": [0.04, 1.57], "net_spin_μB": 1, "structure": "One O lies 0.52 Å from a 4-fold site of C, with 2 C at 1.45 Å and 1 Sn at 1.88 Å. One Sn lies on a 4-fold site of C, with 1 O at 1.88 Å and 5 C at 1.88 to 2.58 Å. Those two atoms are 1.88 Å apart. Its largest moments, in μB, are 0.62 on C.", "energy_eV": {"HSE06": -6077.463}, "of_which_Kumagai_Oba_correction_eV": 0.536, "nearest_atoms": ["O 0.45 -0.70 0.45", "Sn -0.45 0.70 -0.45", "C 1.29 -1.26 -0.58", "C -0.58 -1.26 1.29", "C 0.58 1.77 -1.60", "C -1.60 1.77 0.58", "C -1.57 -0.39 -1.57", "C 1.39 0.91 1.39"]}, {"method": "HSE06, with r²SCAN's change to the finer mesh in its energy", "charge": 0, "stable_for_fermi_levels_eV": [1.57, 3.45], "net_spin_μB": 0, "structure": "One O lies 0.71 Å from a 4-fold site of C, with 2 C at 1.39 Å and 1 Sn at 1.88 Å. One Sn lies 0.34 Å from a 4-fold site of C, with 1 O at 1.88 Å and 6 C at 1.90 to 2.50 Å. Those two atoms are 1.88 Å apart.", "energy_eV": {"HSE06": -6075.892}, "of_which_Kumagai_Oba_correction_eV": 0, "nearest_atoms": ["O 0.35 -0.80 0.35", "Sn -0.35 0.80 -0.35", "C 1.23 -1.22 -0.64", "C -0.64 -1.22 1.23", "C 0.50 1.88 -1.66", "C -1.66 1.88 0.50", "C -1.56 -0.25 -1.56", "C 0.28 -1.97 2.14", "C 2.14 -1.97 0.28"], "next_state_found": {"method": "HSE06", "higher_by_eV": {"HSE06": 0.54}, "net_spin_μB": 0, "structure": "One O lies 0.62 Å from a 4-fold site of C, with 1 C at 1.32 Å and 1 Sn at 1.84 Å. One Sn lies on a 4-fold site of C, with 1 O at 1.84 Å and 5 C at 1.90 to 2.53 Å. Those two atoms are 1.84 Å apart. Its largest moments, in μB, are 0.57 on C and -0.57 on C. With opposed moments it may be a broken-symmetry stand-in, in which case the true spin state and the gaps to other spins may differ."}}, {"method": "HSE06, with r²SCAN's change to the finer mesh in its energy", "charge": -1, "stable_for_fermi_levels_eV": [3.45, 4.35], "net_spin_μB": 1, "structure": "One O lies 0.79 Å from a 4-fold site of C, with 1 C at 1.29 Å and 1 Sn at 1.84 Å. One Sn lies 0.42 Å from a 4-fold site of C, with 1 O at 1.84 Å and 7 C at 1.92 to 2.56 Å. Those two atoms are 1.84 Å apart. Its largest moments, in μB, are 0.61 on C and 0.10 on O.", "energy_eV": {"HSE06": -6072.44}, "of_which_Kumagai_Oba_correction_eV": 0.086, "nearest_atoms": ["O -0.47 0.24 -0.75", "Sn 0.47 -0.24 0.75", "C -1.23 -0.72 -1.16", "C 0.95 1.42 -1.09", "C 1.78 0.54 1.92", "C -0.35 -1.58 1.89", "C -2.07 0.27 -1.93", "C 1.69 -1.54 -0.18", "C -0.22 -1.55 -1.92"]}, {"method": "HSE06, with r²SCAN's change to the finer mesh in its energy", "charge": -2, "stable_for_fermi_levels_eV": [4.35, 5.3], "net_spin_μB": 0, "structure": "One O lies 0.84 Å from a 4-fold site of C, with 1 C at 1.26 Å and 1 Sn at 1.82 Å. One Sn lies 0.51 Å from a 4-fold site of C, with 1 O at 1.82 Å and 7 C at 1.93 to 2.55 Å. Those two atoms are 1.82 Å apart.", "energy_eV": {"HSE06": -6068.088}, "of_which_Kumagai_Oba_correction_eV": 0.78, "nearest_atoms": ["O -0.61 0.17 -0.66", "Sn 0.61 -0.17 0.66", "C -1.21 -0.81 -1.17", "C -2.00 0.21 -1.95", "C 1.89 0.52 1.93", "C -0.23 -1.57 1.84", "C 1.80 -1.57 -0.18", "C 1.06 1.33 -0.97", "C -1.01 1.31 1.09"]}], "search": {"charges_tried": [-4, -3, -2, -1, 0, 1, 2, 3, 4], "r2SCAN_relaxations_in_the_small_cell": 315, "r2SCAN_relaxations_in_the_main_cell": 30, "HSE06_relaxations": 14}, "host_crystal": {"lattice": "relaxed in r²SCAN", "primitive_cell_Å": ["0.0000 1.7800 -1.7800", "-1.7800 -1.7800 0.0000", "0.0000 1.7800 1.7800"], "atoms_Å": ["C -1.3350 0.4450 -1.3350", "C -0.4450 1.3350 1.3350"], "static_permittivity_in_r2SCAN_xx_yy_zz": [5.8, 5.8, 5.8], "supercells": {"small": {"atoms": 96, "nearest_image_Å": 8.7}, "main": {"atoms": 216, "nearest_image_Å": 10.7, "matrix": [[-3, 0, 3], [-3, 0, -3], [-3, -6, -3]], "k_point": [0.23, -0.23, -0.25]}, "large": {"atoms": 512, "nearest_image_Å": 14.2}}}, "notes_on_the_results": {"notes_with_values_in_HSE06_unless_they_name_another_method": ["O_C(0) has another spin within 0.1 eV, so its spin is undecided."]}, "run_times": ["search of many r²SCAN relaxations, four at a time, in the small cell, 12 runs (96 atoms): 237 to 801 s each on 16 vCPUs (AMD EPYC, Intel Xeon).", "r²SCAN relaxation, in the main cell, 34 runs: 29 to 142 s each on 8 vCPUs (AMD EPYC, Intel Xeon).", "HSE06 band edges, in the primitive cell (2 atoms): 8 s on 32 vCPUs (AMD EPYC).", "r²SCAN band edges, in the primitive cell, 2 runs (2 atoms): 6 to 27 s each on 32 vCPUs (AMD EPYC).", "HSE06 relaxation, in the main cell, 15 runs: 4 to 13 s each on one H100.", "r²SCAN single point, in the main cell on 2×2×2 k-points, 15 runs: 36 to 106 s each on 16 vCPUs (AMD EPYC, Intel Xeon).", "r²SCAN single point, in the main cell, 5 runs: 25 to 61 s each on 8 vCPUs (AMD EPYC).", "r²SCAN relaxation, in the large cell: 44 s on 32 vCPUs (AMD EPYC).", "r²SCAN relaxation, in the large cell, 5 runs: 5 to 9 s each on one H100."]}